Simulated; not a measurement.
{"material": "amorphous Hf₂Si₂O₅N₂", "defect": "S in place of O", "method": "These results are calculated by density functional theory, in the hybrid HSE06 unless a key names another functional. The film is modelled by 6 periodic cells, with no surface, which were chosen from 12 for a low energy, a wide gap and few dangling bonds. First the learned potential PET-MAD-S 1.6 quenched them from the melt at about 70 K/ps, with springs to keep hot anions from pairing. r²SCAN then aged each by keeping whichever of over 100 local disturbances lowered it, and r²SCAN+rVV10 relaxed it to zero stress. Plain r²SCAN then relaxed its atoms once more. Each site is a random O atom of a cell. The film only relaxes about the defect, and isn't melted or annealed with it, so an impurity that was there during growth may be bonded otherwise. Our plane-wave PAW DFT code relaxed each charge at fixed volume and spin, first in r²SCAN (500 eV) from distorted starts and from the neighbouring charges' structures, and then in HSE06 (450 eV) from the best of those, at Γ. Spin–orbit coupling and zero-point motion are left out. Charged cells have Kumagai and Oba's correction, and vertical levels that of Gake et al., both in our own code, with the film's dielectric constants from perturbation theory in r²SCAN, at Γ in one to three of its cells.", "known_error": "In our tests, mostly on vacancies, H and main-group guests in oxides and nitrides, a site's thermodynamic level in HSE06 moved by 0.05 eV in VASP at the same structures (root mean square), by 0.2 in a cell four times as large, and by 0.2 with 60% more starts, which moved a mean of six sites by 0.1. Most hardly moved, and a few by 1 eV or more. Those starts moved HSE06's vertical levels by 0.4 eV, and formation energies in both HSE06 and r²SCAN by 0.2, apart from two sites in Si₃N₄. Where we compared them, HSE06's gaps of such cells lay from about 1.5 eV under measured ones (SiO₂ and AlN) to about 1 over (Nb₂O₅), so whether a level near an edge is in a real film's gap isn't settled.", "check_against_measurements": "We found no measured level of an identified defect in an amorphous nitride. In HSE06, eleven vertical levels in amorphous oxides were 0.9 eV from measured absorption, photoemission and detrapping energies (root mean square), which misses our bar of 0.6, though an absorption also has the attraction that these leave out. The error in a change was 1.2 eV, against 2.1 for predicting none. HSE06's thermodynamic levels in two silicate glasses failed against redox potentials in melts: under 80% of pairs were in order, and changes were worse than predicting none. A melt compensates each charge and these cells don't, and the errors follow the defect's charge, by about 1 eV for each unit.", "definitions": "A level is the Fermi level at which two relaxed charges are equal in energy, whatever barrier lies between them. A vertical level keeps the atoms of its first charge, and has no attraction between electron and hole. Each method's edges are its own highest filled and lowest empty levels of the same cell with nothing added. They can be tail states, and they and the film's own traps can lie on the miscoordinated atoms that a fast quench leaves. U is the level at which a charge gains an electron less that at which it loses one. It is given only at sites where every carrier is on or beside the defect, so its mean needn't be the difference of the mean levels. A carrier counts as spread if under about half of it lies in a sphere of 15 atoms' volume. So small a cell can't hold a shallow, hydrogen-like state. A state with no unpaired electron is spin-restricted. Each method has its own state of each charge, which is the lowest that it found, except that one with a spread carrier has to be 0.7 eV lower to count, and one with a carrier trapped elsewhere 0.5 eV. Charges that weren't tried can be lower, as the film itself can trap further carriers. A bond is any contact within 0.45 Å of the covalent radii's sum that no third atom bridges at over 80°. Formation energies have the Fermi level at the method's own valence edge, and exchange atoms with orthorhombic S₈ and O₂ molecules. They leave out what the glass itself gained, where undoing the defect shows a gain. An atom's spin or share is that in its Voronoi cell.", "charges_tried": ["+2", "+1", "0", "−1"], "site": "4 of 6", "place_angstrom": [8.0, 5.79, 4.16], "bonds_of_the_O_that_was_there_in_r2scan": "Si at 1.59, Hf at 2.16, Hf at 2.25 Å", "the_host_cells_atoms_by_number_of_bonds_in_r2scan": {"Hf": {"5": 7, "6": 10, "7": 2, "9": 1}, "N": {"3": 12, "4": 8}, "O": {"2": 21, "3": 29}, "Si": {"4": 19, "5": 1}}, "structure_before_relaxing_made_from_the_r2scan_host": {"lattice_angstrom": [[10.876, -0.064, -0.208], [-0.064, 11.077, -0.252], [-0.207, -0.256, 11.695]], "positions_angstrom": {"Hf1": [4.78, 10.76, 4.33], "Hf2": [4.6, 4.97, 7.13], "Hf3": [8.33, 6.34, 6.22], "Hf4": [5.16, 3.08, 9.85], "Hf5": [0.09, 10.51, 6.63], "Hf6": [8.18, 7.62, 2.85], "Hf7": [7.34, 10.61, 2.22], "Hf8": [6.65, -0.38, 10.93], "Hf9": [1.3, 1.28, 0.93], "Hf10": [2.22, 3.99, 10.44], "Hf11": [4.92, 8.63, 1.07], "Hf12": [3.78, 6.69, 9.64], "Hf13": [10.32, 2.46, 8.62], "Hf14": [0.69, 7.73, 10.58], "Hf15": [10.52, 0.1, 3.29], "Hf16": [7.01, 2.77, 0.82], "Hf17": [1.5, 6.82, 6.31], "Hf18": [8.03, 11.08, 7.68], "Hf19": [4.77, 5.28, 1.6], "Hf20": [4.99, 7.99, 6.64], "N21": [1.23, 8.74, 6.93], "N22": [5.94, 4.15, 11.49], "N23": [5.22, 6.91, -0.14], "N24": [10.38, 5.94, 6.03], "N25": [1.42, 2.44, 9.31], "N26": [2.34, 0.2, 10.92], "N27": [2.92, 3.88, 3.04], "N28": [2.6, 6.42, 4.58], "N29": [2.5, 8.68, 9.62], "N30": [9.64, 3.83, 10.02], "N31": [3.97, 4.68, 9.17], "N32": [8.99, 10.16, 6.06], "N33": [3.35, 6.75, 7.4], "N34": [7.63, 6.15, 10.36], "N35": [4.21, 8.77, 4.86], "N36": [0.73, 7.76, 0.91], "N37": [2.93, 9.2, 0.6], "N38": [7.1, 5.98, 1.68], "N39": [9.95, 5.52, 0.33], "N40": [0.99, 3.45, 0.55], "O41": [4.41, 1.54, 3.95], "O42": [3.06, 1.56, 1.74], "O43": [8.05, 7.36, 7.91], "O44": [10.43, 0.84, 11.08], "O45": [8.97, 2.98, 0.71], "O46": [1.92, 6.05, 10.22], "O47": [5.91, 6.26, 6.28], "O48": [10.16, 6.56, 9.58], "O49": [6.83, 10.48, 4.31], "O50": [2.95, 5.06, 0.72], "O51": [0.26, 1.72, 2.59], "O52": [1.83, -0.13, 8.32], "O53": [3.73, 4.13, 5.65], "O54": [3.91, 1.2, 8.81], "O55": [4.19, 7.27, 2.45], "O56": [6.6, 0.81, 1.16], "O57": [8.64, 1.17, 3.49], "O58": [5.48, 5.11, 3.51], "O59": [5.2, 10.19, 2.43], "O60": [0.64, 0.15, 5.17], "O61": [4.99, 0.52, 6.43], "O62": [2.11, 8.69, 3.16], "O63": [3.95, 9.69, 7.68], "O64": [9.67, 3.47, 4.57], "O65": [7.55, 3.47, 2.97], "O66": [4.72, 9.78, 11.01], "O67": [9.97, 7.06, 2.67], "O68": [0.77, 10.41, 1.72], "O69": [10.16, 0.51, 8.09], "O70": [6.14, -0.03, 8.81], "O71": [5.58, 7.3, 8.75], "O72": [7.81, 8.03, 4.84], "O73": [7.32, 2.53, 5.41], "O74": [7.0, 8.71, 1.55], "O75": [5.14, 3.16, 1.84], "O76": [10.6, 3.35, 6.96], "O77": [6.58, 9.43, 6.66], "O78": [10.43, 9.32, 10.37], "O79": [1.26, 4.31, 5.27], "O80": [3.6, 2.69, 10.92], "O81": [8.03, 4.54, 6.93], "O82": [9.02, 9.62, 2.91], "O83": [6.49, 1.7, 10.66], "O84": [7.12, 8.82, 10.09], "O85": [5.87, 3.34, 7.69], "O86": [8.47, -0.17, 9.84], "O87": [0.91, 5.44, 2.44], "O88": [8.6, 10.68, 0.28], "O89": [8.11, 2.01, 7.83], "Si90": [10.18, 3.81, 0.02], "Si91": [-0.07, 6.49, 1.67], "Si92": [9.51, 10.56, 10.77], "Si93": [2.67, 4.69, 4.55], "Si94": [1.86, 4.35, 1.74], "Si95": [8.36, 2.63, 4.15], "Si96": [4.78, 0.11, 7.95], "Si97": [7.03, 5.05, 3.13], "Si98": [7.62, 9.53, 5.4], "Si99": [3.04, 9.82, 10.88], "Si100": [2.33, 9.36, 8.07], "Si101": [9.25, 5.5, 10.38], "Si102": [1.62, 9.0, 1.64], "Si103": [3.32, 7.76, 3.81], "Si104": [7.16, 7.45, 9.27], "Si105": [10.62, 4.28, 5.64], "Si106": [7.31, 3.11, 6.94], "Si107": [6.72, 6.01, -0.08], "Si108": [2.34, 1.04, 9.47], "Si109": [3.94, 2.45, 2.72], "S110": [8.0, 5.79, 4.16]}}, "gap_in_hse06_ev": 4.31, "gap_in_r2scan_ev": 3.32, "levels": [{"charges": "+2/+1", "above_valence_edge_in_hse06_ev": 1.21, "below_conduction_edge_in_hse06_ev": 3.1, "above_valence_edge_in_r2scan_ev": 0.35}, {"charges": "+1/0", "above_valence_edge_in_hse06_ev": 0.59, "below_conduction_edge_in_hse06_ev": 3.72, "above_valence_edge_in_r2scan_ev": 0.01}, {"charges": "0/−1", "above_valence_edge_in_hse06_ev": 3.94, "below_conduction_edge_in_hse06_ev": 0.37, "above_valence_edge_in_r2scan_ev": 3.24, "notes_on_hse06": ["Here a carrier lies mainly on the film's atoms beyond the defect's first neighbours at charge −1, in a trap that the film has anyway or that the defect made."]}, {"charges": "+2/0", "above_valence_edge_in_hse06_ev": 0.9, "below_conduction_edge_in_hse06_ev": 3.41, "above_valence_edge_in_r2scan_ev": 0.18}], "vertical_levels": [{"from_charge": "+1", "to_charge": "0", "above_valence_edge_in_hse06_ev": 2.03, "below_conduction_edge_in_hse06_ev": 2.28}], "u_by_charge_in_hse06_ev": {"+1": -0.61}, "states_in_hse06": [{"charge": "+2", "unpaired_electrons": 0, "carriers": "on or beside the defect", "lowest_of_the_charges_tried_at_fermi_levels": "below 0.90 eV", "formation_energy_in_r2scan_ev": 4.42, "correction_included_in_hse06_ev": 0.77, "bonds_of_the_added_S": "N at 1.71, Si at 2.18, Hf at 2.56 Å", "new_bonds_between_anions": ["N24–S110 at 1.71 Å"], "other_minima": [{"uncorrected_energy_over_this_in_hse06_ev": 0.65, "unpaired_electrons": 2, "carriers": "some trapped elsewhere in the film"}], "unpaired_electrons_tried_in_either_method": [0, 2], "starts": {"HSE06": 2, "r²SCAN": 17}, "largest_force_ev_per_angstrom": 0.011, "relaxed_positions_of_atoms_that_moved_over_0.15_angstrom": {"Hf3": [7.85, 6.42, 6.3], "Hf6": [8.34, 7.78, 2.63], "Hf14": [0.65, 7.71, 10.32], "Hf17": [1.65, 6.73, 6.45], "Hf20": [4.83, 8.06, 6.58], "N21": [1.21, 8.62, 7.08], "N24": [9.7, 5.75, 5.4], "N32": [8.95, 9.97, 6.11], "N35": [4.07, 8.86, 4.84], "N36": [1.05, 7.74, 0.59], "N37": [3.09, 9.41, 0.73], "O46": [1.91, 6.01, 10.06], "O48": [10.14, 6.46, 9.39], "O53": [3.55, 4.17, 5.78], "O58": [5.74, 5.22, 3.63], "O60": [0.62, 0.0, 5.16], "O62": [2.01, 8.61, 3.07], "O64": [9.71, 3.04, 4.78], "O67": [10.16, 7.59, 2.14], "O69": [10.15, 0.61, 7.9], "O72": [7.74, 7.91, 4.67], "O73": [7.23, 2.39, 5.41], "O75": [5.17, 3.25, 1.97], "O76": [10.57, 3.83, 7.17], "O77": [6.53, 9.2, 6.58], "O79": [1.11, 4.6, 5.36], "O81": [7.74, 4.54, 6.84], "O85": [5.75, 3.21, 7.68], "O87": [0.97, 5.61, 2.36], "Si91": [0.09, 6.63, 1.42], "Si95": [8.31, 2.47, 4.2], "Si97": [7.21, 5.0, 3.1], "Si105": [10.46, 4.2, 5.63], "S110": [9.19, 5.64, 3.77]}}, {"charge": "+1", "unpaired_electrons": 1, "carriers": "on or beside the defect", "formation_energy_in_r2scan_ev": 4.77, "correction_included_in_hse06_ev": 0.22, "bonds_of_the_added_S": "Si at 2.16, Hf at 2.73, Hf at 2.79 Å", "atoms_with_most_spin": [{"atom": "S110", "spin": 0.7}, {"atom": "O72", "spin": 0.18, "from_the_added_atom_angstrom": 2.4, "bonds": "Si at 1.62, Hf at 2.03 Å"}], "other_minima": [{"uncorrected_energy_over_this_in_hse06_ev": -0.18, "unpaired_electrons": 1, "carriers": "some trapped elsewhere in the film"}], "unpaired_electrons_tried_in_either_method": [1], "starts": {"HSE06": 2, "r²SCAN": 18}, "largest_force_ev_per_angstrom": 0.033, "relaxed_positions_of_atoms_that_moved_over_0.15_angstrom": {"Hf1": [4.65, 10.76, 4.43], "Hf3": [9.1, 6.13, 7.28], "Hf5": [0.01, 10.38, 6.52], "Hf6": [8.23, 7.9, 2.49], "Hf7": [7.18, 10.78, 2.39], "Hf13": [10.33, 2.23, 8.7], "Hf14": [0.6, 7.66, 10.36], "Hf17": [1.69, 6.86, 6.35], "Hf18": [7.96, 10.89, 7.56], "N21": [1.17, 8.69, 7.08], "N24": [10.84, 5.65, 6.33], "N27": [3.0, 3.95, 2.93], "N32": [8.95, 9.83, 5.95], "N35": [4.02, 8.74, 4.92], "N36": [0.88, 7.8, 0.67], "N37": [3.04, 9.37, 0.73], "N38": [7.14, 6.16, 1.68], "N39": [10.07, 5.58, 0.14], "O43": [8.03, 7.62, 8.03], "O44": [10.49, 0.87, 10.79], "O46": [1.83, 6.02, 10.06], "O47": [5.79, 6.18, 6.32], "O48": [10.01, 6.32, 9.19], "O49": [6.75, 10.75, 4.47], "O57": [8.59, 1.34, 3.53], "O59": [5.21, 10.14, 2.58], "O62": [2.0, 8.58, 3.1], "O64": [9.66, 3.61, 4.65], "O65": [7.66, 3.71, 2.99], "O67": [10.04, 7.29, 2.36], "O69": [10.08, 0.34, 7.95], "O72": [7.22, 8.22, 4.23], "O73": [7.3, 2.84, 5.44], "O74": [7.01, 9.02, 1.32], "O76": [10.68, 3.01, 6.94], "O78": [10.37, 9.27, 10.22], "O79": [1.29, 3.95, 5.02], "O81": [8.2, 4.45, 7.38], "O82": [8.94, 9.83, 2.84], "O84": [7.12, 8.8, 10.28], "O88": [8.72, 10.87, 0.17], "O89": [8.05, 1.82, 7.72], "Si91": [0.03, 6.58, 1.48], "Si92": [9.53, 10.59, 10.6], "Si95": [8.35, 2.8, 4.2], "Si97": [7.06, 5.25, 3.15], "Si98": [7.49, 9.46, 5.24], "Si101": [9.16, 5.38, 10.28], "Si105": [10.85, 4.03, 5.71], "S110": [8.4, 6.15, 4.58]}}, {"charge": "0", "unpaired_electrons": 0, "lowest_of_the_charges_tried_at_fermi_levels": "above 0.90 eV and below 3.94 eV", "formation_energy_in_r2scan_ev": 4.78, "bonds_of_the_added_S": "Si at 2.09, Hf at 2.63, Hf at 2.65 Å", "unpaired_electrons_tried_in_either_method": [0], "starts": {"HSE06": 1, "r²SCAN": 11}, "largest_force_ev_per_angstrom": 0.041, "relaxed_positions_of_atoms_that_moved_over_0.15_angstrom": {"Hf1": [4.59, 10.79, 4.44], "Hf3": [9.01, 6.16, 7.04], "Hf5": [-0.03, 10.36, 6.5], "Hf6": [8.21, 7.9, 2.49], "Hf7": [7.15, 10.75, 2.49], "Hf8": [6.77, -0.42, 11.03], "Hf13": [10.36, 2.22, 8.71], "Hf14": [0.58, 7.64, 10.28], "Hf15": [10.48, 0.2, 3.15], "Hf17": [1.67, 6.84, 6.36], "Hf18": [7.93, 10.91, 7.54], "N21": [1.14, 8.68, 7.09], "N24": [10.87, 5.61, 6.35], "N27": [2.99, 3.98, 2.92], "N30": [9.58, 3.73, 9.93], "N32": [8.9, 9.84, 5.91], "N35": [3.97, 8.75, 4.93], "N36": [0.89, 7.83, 0.59], "N37": [3.07, 9.36, 0.73], "N38": [7.14, 6.16, 1.67], "N39": [10.08, 5.62, 0.06], "O41": [4.21, 1.51, 3.94], "O43": [7.99, 7.58, 7.98], "O44": [10.52, 0.89, 10.72], "O45": [9.04, 3.12, 0.72], "O46": [1.83, 6.0, 10.03], "O47": [5.78, 6.19, 6.32], "O48": [9.98, 6.35, 9.1], "O49": [6.69, 10.93, 4.56], "O51": [0.21, 1.78, 2.41], "O57": [8.58, 1.32, 3.51], "O59": [5.17, 10.14, 2.62], "O60": [0.55, 0.06, 5.06], "O61": [4.79, 0.51, 6.53], "O62": [1.98, 8.56, 3.06], "O65": [7.67, 3.69, 2.97], "O67": [10.04, 7.37, 2.26], "O69": [10.07, 0.34, 7.91], "O72": [7.08, 8.55, 4.01], "O73": [7.27, 2.85, 5.41], "O74": [7.0, 9.05, 1.27], "O76": [10.74, 2.99, 6.96], "O77": [6.48, 9.36, 6.54], "O78": [10.41, 9.29, 10.09], "O79": [1.29, 3.94, 4.99], "O81": [8.2, 4.46, 7.32], "O82": [8.96, 9.85, 2.77], "O86": [8.43, -0.2, 9.68], "O87": [0.92, 5.56, 2.26], "O88": [8.79, 10.84, 0.1], "O89": [8.05, 1.84, 7.69], "Si91": [0.02, 6.63, 1.41], "Si92": [9.57, 10.6, 10.52], "Si95": [8.35, 2.78, 4.19], "Si97": [7.12, 5.26, 3.18], "Si98": [7.41, 9.55, 5.2], "Si101": [9.17, 5.4, 10.18], "Si105": [10.86, 3.99, 5.71], "S110": [8.51, 6.15, 4.46]}}, {"charge": "−1", "unpaired_electrons": 1, "carriers": "some trapped elsewhere in the film", "lowest_of_the_charges_tried_at_fermi_levels": "above 3.94 eV", "formation_energy_in_r2scan_ev": 8.02, "correction_included_in_hse06_ev": 0.04, "bonds_of_the_added_S": "Si at 2.08, Hf at 2.61, Hf at 2.64 Å", "atoms_with_most_spin": [{"atom": "Hf3", "spin": 0.2, "from_the_added_atom_angstrom": 2.6, "bonds": "O at 1.94, O at 1.99, N at 2.08, O at 2.26, S at 2.64 Å"}, {"atom": "Hf17", "spin": 0.19, "from_the_added_atom_angstrom": 4.4, "bonds": "N at 2.02, N at 2.07, N at 2.08, N at 2.10 Å"}, {"atom": "Hf5", "spin": 0.18, "from_the_added_atom_angstrom": 4.9, "bonds": "O at 1.95, O at 2.00, N at 2.04, N at 2.14, O at 2.65 Å"}], "unpaired_electrons_tried_in_either_method": [1], "starts": {"HSE06": 3, "r²SCAN": 13}, "largest_force_ev_per_angstrom": 0.039, "relaxed_positions_of_atoms_that_moved_over_0.15_angstrom": {"Hf1": [4.5, 10.8, 4.45], "Hf3": [9.13, 6.24, 7.0], "Hf5": [-0.11, 10.13, 6.51], "Hf6": [8.2, 7.89, 2.5], "Hf7": [7.12, 10.73, 2.55], "Hf8": [6.79, -0.44, 11.06], "Hf13": [10.38, 2.15, 8.68], "Hf14": [0.61, 7.66, 10.21], "Hf18": [7.92, 10.98, 7.52], "Hf20": [4.86, 7.9, 6.61], "N21": [1.12, 8.61, 7.38], "N24": [10.95, 5.46, 6.41], "N27": [3.0, 4.0, 2.91], "N29": [2.52, 8.66, 9.81], "N30": [9.6, 3.7, 9.89], "N32": [8.77, 9.93, 5.9], "N35": [3.88, 8.75, 4.92], "N36": [0.9, 7.83, 0.53], "N37": [3.08, 9.39, 0.81], "N38": [7.15, 6.15, 1.66], "N39": [10.08, 5.6, 0.02], "O41": [4.17, 1.53, 3.95], "O43": [8.0, 7.57, 7.97], "O44": [10.52, 0.88, 10.72], "O46": [1.83, 6.0, 10.02], "O47": [5.71, 6.19, 6.27], "O48": [10.0, 6.35, 9.08], "O49": [6.58, 10.96, 4.59], "O54": [3.98, 1.18, 8.96], "O56": [6.73, 0.82, 1.3], "O57": [8.57, 1.28, 3.58], "O59": [5.14, 10.14, 2.64], "O60": [0.56, -0.12, 5.11], "O61": [4.68, 0.51, 6.53], "O62": [1.92, 8.49, 3.04], "O63": [3.91, 9.62, 7.81], "O65": [7.68, 3.65, 2.97], "O67": [10.02, 7.4, 2.17], "O69": [10.08, 0.25, 7.91], "O72": [7.04, 8.6, 4.0], "O73": [7.26, 2.84, 5.43], "O74": [6.98, 9.06, 1.29], "O76": [10.78, 2.83, 6.91], "O77": [6.38, 9.34, 6.55], "O78": [10.41, 9.29, 10.06], "O79": [1.28, 3.83, 4.93], "O81": [8.24, 4.54, 7.25], "O82": [8.95, 9.85, 2.76], "O86": [8.42, -0.19, 9.68], "O87": [0.91, 5.58, 2.23], "O88": [8.81, 10.81, 0.08], "Si91": [0.03, 6.64, 1.35], "Si92": [9.57, 10.58, 10.49], "Si97": [7.14, 5.24, 3.17], "Si98": [7.3, 9.57, 5.23], "Si99": [3.11, 9.85, 11.02], "Si100": [2.31, 9.39, 8.27], "Si101": [9.18, 5.38, 10.14], "Si103": [3.16, 7.68, 3.78], "Si105": [10.9, 3.89, 5.71], "S110": [8.51, 6.17, 4.43]}}]}